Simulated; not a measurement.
{"material": "amorphous SiO₂/largely crystalline HfO₂ with an oxide layer of 75% Na and 25% Mo", "family": "dipole layers between amorphous silica and largely crystalline hafnia", "design": {"dopant": "Na", "codopant": "Mo", "share": 25}, "added_cations_1e14_per_cm2": {"Mo": 1.81, "Na": 5.44}, "method": "Learned potentials made this structure. NEP89 quenched the two films, and PET-MAD relaxed them, and then, with every mass set to 25 u, melted the middle of the stack at 5000 K, held it at 3200 K for 4.5 ps, cooled it to 1400 K in 9 ps and then to 100 K, and relaxed it. r²SCAN at 500 eV (PAW, Γ point, dipole correction) then relaxed it for up to 12 steps, towards 0.12 eV/Å. Atoms tagged 0 stayed where the potentials put them, and those tagged 2 moved as one body. The undoped stacks' and crystalline oxides' values were calculated beforehand in the DFT code, with the same PAW files. A threshold shift is the vacuum step of a blank, which is the same stack with a layer of HfO₂, less this stack's.", "check_against_measurements": "This method missed its check: for six elements, differences between mean shifts were 0.32 V off, where 0.25 was allowed and predicting no change gives 0.44. That supports a large change's direction, and not its size. The other quantities are unchecked. No measured shift was compared for Mo. No measured shift was compared for Na.", "limits": "There is no silicon channel, gate metal or fixed charge, and the layer was put at the interface by hand. The potentials have no explicit long-range electrostatics. PET-MAD's energies favour large dipoles more than r²SCAN's do, so it probably exaggerates differences between layers. The slab's free faces can set its gap. The melt's height is fixed by an assumed volume for each oxide, which the added thickness mostly repeats.", "note": "This is one small glass. Its step scatters from glass to glass by 0.6 to 1.2 V, depending on the layer, so only the mean of many is a prediction. A state's shares are as the DFT code divides it among the atoms, and another division would give other shares.", "zero_of_the_shifts": "The blank only adds HfO₂ to HfO₂, which should shift nothing, yet its vacuum step lies 0.26 ± 0.05 V from that of the stack with no layer, for an unknown cause. So the zero of these shifts is unsure by about that much, and those from the blank were mostly more negative than the measured ones.", "threshold_shift_of_all_cells_V": {"mean": -1.388, "standard_error": 0.07, "cells": 127, "mean_from_the_stack_with_no_layer": -1.122}, "r2SCAN": {"vacuum_step_hafnia_less_silica_eV": 1.216, "slab_gap_eV": 2.965, "highest_filled_state_shares": {"O": 0.93, "Si": 0.0, "Hf": 0.05, "Mo": 0.0, "Na": 0.02}, "lowest_empty_state_shares": {"O": 0.69, "Si": 0.27, "Hf": 0.0, "Mo": 0.0, "Na": 0.04}, "threshold_shift_V": -2.223, "largest_force_left_eV_per_angstrom": 0.117, "dopants": {"Mo": {"effective_coordination_number": 3.99, "oxygen_bond_angstrom": 1.788, "share_of_its_oxygens_on_Si": 0.0, "share_of_its_oxygens_on_Hf": 0.56}, "Na": {"effective_coordination_number": 4.07, "oxygen_bond_angstrom": 2.377, "share_of_its_oxygens_on_Si": 0.29, "share_of_its_oxygens_on_Hf": 0.57}}, "Si_O_Si_bridges": 47, "oxygens_on_one_Si": 2, "O_O_bonds": 0}, "structure_from_the_learned_potentials": {"cell_angstrom": [10.5, 10.5, 29.0], "elements": "O Si O Si O O O O O O Si O Si O O O O Si O Si O O O Si O O Si O O O O Si Si Si O O Si O Si O O O O O O O Si Si Si O Si O Si Si O Si O O O O Si O Si Si O O O O O O Si O O Hf O O Hf Hf Hf Hf O Hf O O Hf O Hf Hf Hf Hf O Hf O O O Hf O O Hf Hf O O O O O O O O O O O Hf Hf O O O O O Hf O Hf Hf O Hf Hf O O O Hf O O O O O O O Hf O O O O O O O O Mo Na Na O Na O Na O O O Na O Mo O O Na", "tags": "01110011101001001010010001100110000011100011000111010000011110111111101121121222211212222111122112211222212212121121222121121112222112111112121111111111111111111", "positions_angstrom": [[3.092, 1.121, 7.763], [0.348, 8.672, 11.538], [5.372, 5.739, 9.978], [5.886, 9.052, 11.023], [2.183, 6.984, 5.971], [3.866, 6.94, 8.012], [1.78, 2.2, 9.79], [10.217, 8.206, 10.104], [2.861, 0.785, 11.703], [9.058, 6.115, 8.681], [2.864, 9.857, 10.89], [5.565, 9.463, 7.604], [1.804, 0.98, 8.728], [0.205, 5.729, 10.625], [3.583, 2.873, 5.948], [0.832, 9.074, 6.61], [9.508, 1.489, 10.11], [8.568, 6.41, 7.17], [2.025, 10.102, 9.53], [7.041, 9.083, 8.166], [3.903, 4.361, 8.246], [10.439, 7.537, 12.609], [1.005, 6.893, 8.283], [4.42, 4.039, 6.731], [9.868, 6.897, 6.281], [5.853, 7.637, 11.798], [6.815, 1.292, 11.9], [9.535, 0.22, 5.602], [8.294, 2.97, 8.231], [8.878, 1.456, 15.528], [4.364, 9.39, 10.573], [8.001, 0.454, 6.134], [0.483, 0.132, 6.336], [3.167, 1.306, 6.157], [6.786, 10.088, 5.397], [8.024, 4.979, 6.548], [2.906, 5.054, 11.807], [6.935, 5.326, 12.227], [8.19, 4.311, 12.515], [7.524, 7.674, 7.412], [7.779, 2.079, 5.956], [0.487, 0.898, 7.783], [6.906, 8.936, 9.763], [9.535, 5.153, 12.867], [7.997, 10.326, 7.664], [5.934, 3.531, 6.938], [3.774, 6.914, 6.368], [8.277, 2.518, 9.811], [1.963, 2.121, 11.41], [1.985, 8.718, 11.623], [7.532, 3.424, 6.88], [4.364, 5.462, 12.362], [3.947, 5.738, 9.119], [5.308, 9.598, 6.007], [4.627, 8.132, 5.656], [0.841, 7.464, 6.759], [4.285, 0.281, 5.59], [6.913, 1.685, 10.239], [6.388, 10.2, 12.036], [10.258, 10.104, 11.89], [9.774, 1.114, 11.676], [4.343, 5.45, 5.903], [10.363, 6.733, 9.419], [5.671, 6.052, 11.58], [8.4, 3.654, 10.999], [1.699, 5.571, 12.722], [2.856, 3.419, 11.781], [2.829, 5.649, 10.28], [8.374, 1.263, 12.455], [1.712, 0.873, 5.525], [0.212, 5.985, 12.232], [0.525, 2.069, 12.153], [3.702, 3.118, 21.597], [6.7, 8.274, 18.112], [10.441, 2.884, 17.742], [8.903, 8.364, 23.551], [9.074, 10.112, 19.494], [10.2, 3.113, 23.179], [2.288, 8.366, 22.078], [4.952, 3.114, 23.181], [6.423, 10.114, 21.789], [8.782, 3.581, 15.894], [2.946, 6.3, 17.573], [8.952, 6.613, 21.594], [6.408, 1.424, 17.972], [8.902, 1.366, 23.551], [10.2, 6.613, 23.179], [10.201, 10.113, 23.18], [7.537, 1.364, 22.076], [1.005, 4.789, 17.822], [5.362, 3.263, 17.904], [3.941, 3.194, 19.421], [4.45, 5.77, 15.146], [8.952, 10.113, 21.594], [3.654, 8.367, 23.555], [6.628, 4.833, 18.201], [7.654, 10.078, 17.91], [3.653, 4.87, 23.555], [2.287, 4.867, 22.08], [3.826, 6.505, 19.47], [7.985, 6.702, 18.026], [0.844, 4.864, 23.602], [3.653, 1.367, 23.554], [8.903, 4.865, 23.552], [1.175, 6.616, 21.79], [2.524, 1.441, 20.012], [8.953, 3.114, 21.593], [6.096, 8.363, 23.599], [10.338, 1.296, 19.782], [6.425, 3.113, 21.79], [3.15, 8.226, 15.687], [4.951, 10.113, 23.18], [1.311, 1.46, 18.391], [5.633, 0.803, 16.366], [6.096, 1.364, 23.602], [10.366, 4.729, 16.045], [1.174, 3.114, 21.792], [1.174, 10.116, 21.791], [7.538, 4.864, 22.076], [7.766, 1.385, 19.916], [2.287, 1.365, 22.08], [9.433, 6.723, 19.447], [2.666, 8.287, 19.956], [7.537, 8.364, 22.076], [3.69, 10.09, 19.512], [2.532, 4.943, 19.869], [5.379, 6.497, 17.955], [3.702, 10.115, 21.596], [4.951, 6.613, 23.18], [6.423, 6.613, 21.789], [3.703, 6.617, 21.595], [10.26, 8.536, 19.593], [9.11, 9.079, 15.319], [0.845, 8.364, 23.603], [5.046, 8.696, 19.098], [5.809, 8.153, 16.185], [9.15, 3.012, 19.467], [7.91, 2.939, 17.786], [7.797, 4.705, 19.863], [0.845, 1.363, 23.603], [4.954, 1.226, 19.361], [6.096, 4.863, 23.601], [7.736, 8.406, 19.957], [2.567, 10.436, 17.89], [7.316, 4.829, 16.238], [4.268, 7.038, 16.277], [1.435, 8.416, 17.945], [3.543, 0.047, 15.839], [0.22, 6.618, 17.881], [5.706, 3.782, 14.405], [2.48, 3.128, 17.972], [6.78, 9.968, 15.015], [8.021, 3.554, 13.915], [5.813, 2.304, 12.533], [10.322, 4.752, 19.486], [4.892, 2.875, 10.479], [0.956, 0.252, 15.081], [9.922, 0.04, 15.837], [10.36, 10.449, 17.61], [5.073, 4.884, 19.774], [9.295, 6.784, 16.028]]}, "structure_after_r2SCAN": {"cell_angstrom": [10.5, 10.5, 29.0], "elements": "O Si O Si O O O O O O Si O Si O O O O Si O Si O O O Si O O Si O O O O Si Si Si O O Si O Si O O O O O O O Si Si Si O Si O Si Si O Si O O O O Si O Si Si O O O O O O Si O O Hf O O Hf Hf Hf Hf O Hf O O Hf O Hf Hf Hf Hf O Hf O O O Hf O O Hf Hf O O O O O O O O O O O Hf Hf O O O O O Hf O Hf Hf O Hf Hf O O O Hf O O O O O O O Hf O O O O O O O O Mo Na Na O Na O Na O O O Na O Mo O O Na", "tags": "01110011101001001010010001100110000011100011000111010000011110111111101121121222211212222111122112211222212212121121222121121112222112111112121111111111111111111", "positions_angstrom": [[3.092, 1.121, 7.763], [0.309, 8.631, 11.542], [5.385, 5.789, 9.912], [5.825, 9.054, 10.992], [2.183, 6.984, 5.971], [3.866, 6.94, 8.012], [1.802, 2.196, 9.788], [10.195, 8.187, 10.09], [2.788, 0.744, 11.71], [9.058, 6.115, 8.681], [2.814, 9.834, 10.875], [5.565, 9.463, 7.604], [1.804, 0.98, 8.728], [0.221, 5.704, 10.609], [3.583, 2.873, 5.948], [0.832, 9.074, 6.61], [9.508, 1.458, 10.076], [8.568, 6.41, 7.17], [1.993, 10.09, 9.504], [7.041, 9.083, 8.166], [3.903, 4.361, 8.246], [10.384, 7.479, 12.583], [1.005, 6.893, 8.283], [4.42, 4.039, 6.731], [9.868, 6.897, 6.281], [5.702, 7.66, 11.783], [6.751, 1.274, 11.837], [9.535, 0.22, 5.602], [8.294, 2.97, 8.231], [7.852, 1.189, 15.231], [4.32, 9.426, 10.505], [8.001, 0.454, 6.134], [0.483, 0.132, 6.336], [3.167, 1.306, 6.157], [6.786, 10.088, 5.397], [8.024, 4.979, 6.548], [2.929, 5.023, 11.82], [7.062, 5.498, 12.029], [8.148, 4.326, 12.391], [7.524, 7.674, 7.412], [7.779, 2.079, 5.956], [0.487, 0.898, 7.783], [6.872, 8.907, 9.751], [9.556, 5.015, 12.808], [7.997, 10.326, 7.664], [5.934, 3.531, 6.938], [3.774, 6.914, 6.368], [8.265, 2.467, 9.784], [1.93, 2.106, 11.422], [1.952, 8.677, 11.594], [7.532, 3.424, 6.88], [4.435, 5.368, 12.302], [3.947, 5.738, 9.119], [5.308, 9.598, 6.007], [4.627, 8.132, 5.656], [0.841, 7.464, 6.759], [4.285, 0.281, 5.59], [6.904, 1.622, 10.16], [6.338, 10.183, 12.002], [10.229, 10.073, 11.843], [9.74, 1.081, 11.653], [4.343, 5.45, 5.903], [10.364, 6.716, 9.426], [5.681, 6.073, 11.516], [8.352, 3.653, 10.89], [1.71, 5.567, 12.693], [2.833, 3.391, 11.795], [2.848, 5.62, 10.284], [8.316, 1.244, 12.371], [1.712, 0.873, 5.525], [0.202, 5.929, 12.231], [0.48, 2.051, 12.128], [2.651, 2.842, 21.235], [5.671, 7.978, 17.776], [9.435, 2.618, 17.38], [7.852, 8.088, 23.19], [8.019, 9.842, 19.141], [9.148, 2.837, 22.818], [1.237, 8.09, 21.717], [3.9, 2.838, 22.819], [5.372, 9.838, 21.428], [8.05, 3.303, 15.715], [1.968, 6.102, 17.201], [7.901, 6.337, 21.232], [5.4, 1.165, 17.583], [7.851, 1.09, 23.19], [9.148, 6.337, 22.818], [9.15, 9.837, 22.819], [6.485, 1.088, 21.714], [0.08, 4.552, 17.607], [4.366, 3.004, 17.543], [2.945, 2.914, 19.06], [3.575, 5.399, 14.86], [7.9, 9.836, 21.232], [2.602, 8.091, 23.193], [5.652, 4.556, 17.828], [6.602, 9.789, 17.526], [2.602, 4.594, 23.194], [1.236, 4.591, 21.718], [2.847, 6.267, 19.116], [6.994, 6.445, 17.66], [-0.207, 4.588, 23.24], [2.602, 1.091, 23.192], [7.852, 4.589, 23.19], [0.123, 6.34, 21.429], [1.492, 1.144, 19.642], [7.902, 2.838, 21.231], [5.045, 8.087, 23.238], [9.311, 1.006, 19.394], [5.374, 2.837, 21.429], [2.171, 7.846, 15.115], [3.9, 9.837, 22.819], [0.312, 1.171, 18.018], [4.649, 0.597, 15.946], [5.044, 1.087, 23.24], [9.571, 4.52, 15.782], [0.123, 2.838, 21.43], [0.123, 9.84, 21.43], [6.486, 4.588, 21.714], [6.726, 1.098, 19.561], [1.235, 1.089, 21.718], [8.399, 6.446, 19.12], [1.617, 8.017, 19.599], [6.485, 8.088, 21.715], [2.656, 9.795, 19.163], [1.5, 4.694, 19.453], [4.406, 6.205, 17.58], [2.651, 9.839, 21.234], [3.899, 6.337, 22.818], [5.372, 6.337, 21.427], [2.652, 6.341, 21.234], [9.197, 8.28, 19.263], [8.147, 8.812, 14.897], [-0.206, 8.088, 23.242], [3.979, 8.355, 18.748], [4.757, 7.917, 15.84], [8.13, 2.722, 19.149], [6.918, 2.656, 17.483], [6.769, 4.451, 19.509], [-0.206, 1.087, 23.242], [3.926, 0.919, 18.942], [5.044, 4.587, 23.24], [6.673, 8.133, 19.596], [1.55, 10.14, 17.515], [6.506, 4.521, 15.904], [3.266, 6.74, 15.886], [0.371, 8.174, 17.648], [2.599, -0.327, 15.505], [-0.748, 6.355, 17.633], [5.137, 3.602, 14.217], [1.492, 2.822, 17.619], [5.86, 9.668, 14.778], [7.732, 3.501, 13.663], [5.644, 2.246, 12.342], [9.29, 4.455, 19.179], [4.802, 2.76, 10.318], [-0.049, 0.071, 14.704], [8.927, -0.223, 15.461], [9.338, 10.157, 17.226], [4.043, 4.613, 19.417], [8.345, 6.492, 15.726]]}, "run_times": ["melt and quench of 2 cells with the learned potential PET-MAD, 64 runs (161 atoms): 1,928 to 7,036 s each on 4 vCPUs (AMD EPYC, Intel Xeon).", "r²SCAN relaxation, 127 runs (161 atoms): 103 to 718 s each on 16 vCPUs (AMD EPYC, Intel Xeon).", "HSE06 single point, 4 runs (161 atoms): 745 to 790 s each on 16 vCPUs (AMD EPYC, Intel Xeon)."]}